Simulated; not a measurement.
{"formula": "(NH4)2Mo4O13", "space_group": "P-1", "property": "band gap", "method": {"name": "HSE06, without phonons or spin–orbit coupling, but for the values that name the coupling", "program": "dft"}, "notes": ["HSE06's band edges were sought on its k-mesh, at points where the ground state's bands lie at or near their edges, and where its own levels pointed to a narrower gap. So a place that symmetry doesn't fix is usually taken from those bands, and is only rough.", "Coordinates of k are in the reciprocal axes of the conventional cell."], "structure": {"cell": {"a": 8.222, "b": 8.239, "c": 10.104, "alpha": 104.18, "beta": 105.66, "gamma": 109.33}, "sites": [["N", "2i", 0.1268, 0.0743, 0.3178], ["N", "2i", 0.1825, 0.6439, 0.4206], ["H", "2i", 0.0522, 0.1392, 0.2723], ["H", "2i", 0.1125, 0.0756, 0.4152], ["H", "2i", 0.0797, 0.9409, 0.2475], ["H", "2i", 0.0861, 0.6116, 0.3182], ["H", "2i", 0.1485, 0.5327, 0.4531], ["H", "2i", 0.1824, 0.7557, 0.4934], ["H", "2i", 0.265, 0.146, 0.3361], ["H", "2i", 0.3125, 0.675, 0.4155], ["Mo", "2i", 0.2716, 0.4587, 0.9633], ["Mo", "2i", 0.2732, 0.854, 0.9504], ["Mo", "2i", 0.4188, 0.5071, 0.7047], ["Mo", "2i", 0.4404, 0.1181, 0.7236], ["O", "2i", 0.044, 0.3356, 0.8422], ["O", "2i", 0.0761, 0.7301, 0.7912], ["O", "2i", 0.1922, 0.3853, 0.5758], ["O", "2i", 0.2084, 0.9875, 0.6093], ["O", "2i", 0.2126, 0.9961, 0.0578], ["O", "2i", 0.2795, 0.6962, 0.07], ["O", "2i", 0.2928, 0.3801, 0.1088], ["O", "2i", 0.3738, 0.6422, 0.8589], ["O", "2i", 0.3978, 0.3494, 0.8662], ["O", "2i", 0.4294, 0.0192, 0.8825], ["O", "2i", 0.4434, 0.9891, 0.3497], ["O", "2i", 0.4774, 0.3382, 0.3651], ["O", "2i", 0.4968, 0.6854, 0.3462]], "relaxed_in": "r²SCAN+rVV10", "starting_structure": "a measured one from the Crystallography Open Database"}, "values": {"band_gap_eV": 4.6, "gap_type": "indirect", "valence_top_at": "Γ", "conduction_bottom_at": "near k = (−0.14, 0.29, 0.36)", "least_direct_gap_eV": 4.65, "least_direct_gap_at": "near k = (−0.14, 0.29, 0.36)", "band_gap_with_spin_orbit_eV": 4.59}, "ground_state": {"method": "r²SCAN+rVV10", "program": "dft", "energy_above_hull_meV_per_atom": 0, "band_gap_eV": 3.52, "magnetic_order": "none"}, "notes_on_the_results": {"notes": ["The gap with spin–orbit coupling is HSE06's, less the 0.01 eV that the coupling takes from the gap in r²SCAN on this structure."], "on_the_method": {"known_error": "In our tests on 35 oxides of early transition metals to which it gave over 4 eV, HSE06's gap was always wider than the measured one, mostly an edge of absorption, by 1.0 eV on average."}}, "run_times": {"this_property": ["HSE06 single point with band energies (54 atoms, 12 k-points, bands at 8 k-points): 65 s on 16 vCPUs (AMD EPYC).", "r²SCAN single point, 2 runs (54 atoms): 10 s (18 k-points) and 29 s (80 k-points) on 16 vCPUs (AMD EPYC).", "r²SCAN single point with band energies, 3 runs (54 atoms, 18 k-points): from 18 s (bands at 31 k-points) to 34 s (bands at 97 k-points) on 16 vCPUs (AMD EPYC), summing to 72 s.", "r²SCAN+SOC single point with band energies (54 atoms, 18 k-points, with a search for the band edges over many further k-points): 39 s on 16 vCPUs (AMD EPYC).", "Together these used 57 vCPU-minutes.", "Of these, the runs added for a study of the band edges with spin–orbit coupling (methods run: r²SCAN, r²SCAN+SOC) used 40 vCPU-minutes.", "A calculation may also rest on runs that weren't added for it."]}}